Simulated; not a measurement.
{"formula": "Ba3As2O6", "space_group": "P-1", "property": "electronic permittivity and Born charges", "method": {"name": "HSE06 perturbation theory, with the ions held, on the structure from r²SCAN", "program": "dft", "known_error": "In our tests of HSE06 on 19 crystals without moments, the electronic permittivity was typically 2% from the measured one, and at worst 35% too low."}, "notes": ["The indices and the reflectance, at normal incidence, hold well below the gap and above the vibrations, and the polarisability is by Clausius and Mossotti's relation. A single permittivity is a mean over directions, and the single index and the reflectance follow from the mean electronic permittivity. The principal indices are listed lowest first, and the birefringence is their spread.", "Tensors have x along a and y in the plane of a and b, and a Born tensor is that of the atom at its site's listed position, with a row for each direction of the field. An element's sites are numbered in the structure's order.", "The structure's stability wasn't tested in HSE06.", "The remaining notes are on the crystal's structure and ground state.", "The gap in r²SCAN is typically 20 to 30% too narrow, by our tests."], "structure": {"cell": {"a": 5.894, "b": 9.458, "c": 12.13, "alpha": 104.24, "beta": 90.29, "gamma": 107.35}, "sites": [["Ba", "1a", 0, 0, 0], ["Ba", "2i", 0.1362, 0.2803, 0.7954], ["Ba", "2i", 0.2296, 0.3894, 0.2065], ["Ba", "2i", 0.3932, 0.7867, 0.4595], ["Ba", "2i", 0.4888, 0.9705, 0.8018], ["As", "2i", 0.0387, 0.0838, 0.3677], ["As", "2i", 0.2394, 0.5003, 0.5978], ["As", "2i", 0.3231, 0.6663, 0.9966], ["O", "2i", 0.0148, 0.5651, 0.3288], ["O", "2i", 0.0338, 0.0842, 0.2195], ["O", "2i", 0.0851, 0.7451, 1.0012], ["O", "2i", 0.2111, 0.9576, 0.3575], ["O", "2i", 0.2559, 0.0374, 0.6384], ["O", "2i", 0.373, 0.6777, 0.1415], ["O", "2i", 0.3673, 0.6942, 0.6757], ["O", "2i", 0.4212, 0.414, 0.6571], ["O", "2i", 0.4363, 0.1752, 0.0189]], "relaxed_in": "r²SCAN", "starting_structure": "a guess, made by putting other elements into another crystal's structure, and relaxing or resizing it with learned potentials"}, "values": {"electronic_permittivity": 3.41, "refractive_index": 1.85, "principal_refractive_indices": [1.831, 1.852, 1.861], "birefringence": 0.029, "reflectance_below_the_gap": 0.089, "electronic_polarisability_Å3_per_formula_unit": 22.1, "electronic_permittivity_tensor": [[3.46, 0.01, 0], [0.01, 3.43, 0], [0, 0, 3.35]], "born_charges_e": [{"site": "Ba1", "mean": 2.98, "tensor": [[2.84, -0.1, 0.13], [0.28, 3.04, -0.02], [0.02, -0.01, 3.05]]}, {"site": "Ba2", "mean": 2.6, "tensor": [[2.43, 0.1, -0.11], [0.05, 2.74, -0.14], [-0.01, -0.14, 2.64]]}, {"site": "Ba3", "mean": 2.75, "tensor": [[2.86, -0.04, 0.1], [0.01, 2.69, 0.19], [0.04, 0.17, 2.7]]}, {"site": "Ba4", "mean": 2.91, "tensor": [[3.0, -0.06, -0.07], [-0.07, 3.06, -0.06], [-0.06, -0.03, 2.67]]}, {"site": "Ba5", "mean": 2.68, "tensor": [[2.62, -0.07, 0], [-0.12, 2.72, 0.28], [0, 0.23, 2.68]]}, {"site": "As1", "mean": 2.15, "tensor": [[2.52, 0, -0.04], [0, 1.86, -0.29], [0, -0.34, 2.09]]}, {"site": "As2", "mean": 2.26, "tensor": [[2.41, 0.07, 0.09], [0.09, 2.58, -0.03], [0.02, -0.02, 1.78]]}, {"site": "As3", "mean": 2.1, "tensor": [[2.37, 0.11, 0.06], [0.11, 1.97, -0.47], [0.05, -0.36, 1.95]]}, {"site": "O1", "mean": -2.14, "tensor": [[-2.55, -0.37, 0.71], [-0.37, -1.9, 0.5], [0.25, 0.19, -1.97]]}, {"site": "O2", "mean": -2.15, "tensor": [[-1.61, -0.04, 0.02], [-0.05, -1.71, 0.66], [0, 0.18, -3.15]]}, {"site": "O3", "mean": -2.12, "tensor": [[-2.85, 0.97, 0.15], [0.48, -1.89, -0.08], [-0.12, 0.02, -1.63]]}, {"site": "O4", "mean": -2.08, "tensor": [[-2.51, 0.84, 0.17], [0.51, -2.13, -0.12], [-0.19, 0.11, -1.6]]}, {"site": "O5", "mean": -2.07, "tensor": [[-2.55, -0.83, -0.13], [-0.5, -2.06, -0.09], [0.23, 0.14, -1.59]]}, {"site": "O6", "mean": -1.95, "tensor": [[-1.59, 0.07, -0.3], [0.13, -1.73, 0.56], [-0.21, 0.1, -2.53]]}, {"site": "O7", "mean": -2.09, "tensor": [[-1.29, -0.11, -0.24], [-0.15, -2.98, -1.16], [-0.14, -0.58, -2.0]]}, {"site": "O8", "mean": -2.19, "tensor": [[-2.57, 0.51, -0.54], [0.56, -2.07, 0.37], [-0.12, 0.09, -1.93]]}, {"site": "O9", "mean": -2.15, "tensor": [[-2.12, -1.09, 0.06], [-0.8, -2.69, -0.12], [0.27, 0.25, -1.63]]}]}, "ground_state": {"method": "r²SCAN", "program": "dft", "energy_above_hull_meV_per_atom": 0, "magnetic_order": "none"}, "run_times": {"this_property": ["HSE06 single point (33 atoms, 6 k-points): 46 s on 16 vCPUs (Intel Xeon).", "HSE06 DFPT permittivity and Born charges with their ground state (33 atoms, 6 k-points, further k-points of its own for the field's response): 2.9 min on 32 vCPUs (Intel Xeon).", "Together these used 1.7 vCPU-hours."]}}